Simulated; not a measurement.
{"property": "XPS core-level shifts at a defect", "host": "crystalline InGaZnO₄, with Ga and Zn ordered in rows", "formula": "InGaZnO4", "space_group": "P2/m", "defect": "Al on a site of Zn next to a vacancy of Zn", "symbol": "Al_Zn–v_Zn(-1)", "charge": -1, "series": ["Core-level shifts of Al in crystalline InGaZnO₄, with Ga and Zn ordered in rows", "Core-level shifts of the host's atoms around a guest on a site of Zn next to a vacancy of Zn in crystalline InGaZnO₄, with Ga and Zn ordered in rows"], "method": "Every value is calculated by DFT, and not measured, in the plane-wave PAW program VASP 6.6.1. The cell has 168 sites, on a lattice from r²SCAN in our DFT code, with one mean-value k-point, a cutoff of 410 eV, a finer grid for the density than usual and the PAW files Al_GW, Ga_d_GW, In_d, O and Zn. The start is the lowest state of this charge in an earlier search of many sites, shapes and spins, in r²SCAN and HSE06. Its relaxation is in the meta-GGA r²SCAN, as a closed shell. That state's bonds, charges and core levels are used to choose at most three atoms, within 5.5 Å of the defect. On that structure, r²SCAN, the screened hybrid HSE06 and the GGA PBEsol give each one's binding energy as the difference of two total energies (ΔSCF), without and with a whole core hole. Its electron leaves the cell, the valence electrons relax, and the atoms and the other core electrons are held. The hole has no spin, and there is no spin–orbit coupling. Such an energy holds a constant of the PAW file, so only its shift is given, from a reference in the same supercell. Our own code aligns each cell with the perfect one by its far atoms' core levels, and takes out the potential of a charged defect's images, as Kumagai and Oba's point charges (Phys. Rev. B 89, 195205) in the crystal's calculated static permittivity. Bader charges are from critic2, with the smooth valence density summed in the whole density's basins, so they can differ from all-electron ones. The warm-ups start from neutral atoms' density, which in a charged cell draws a harmless warning from VASP's mixer (BRMIX).", "definitions": "A positive shift is to a higher binding energy. It's that between two peaks of one sample, with one Fermi level, in the limit of few defects. A defect that moves the Fermi level also moves all the peaks together, which isn't counted. A charged defect's own potential is counted, with no screening by free carriers or by a nearby defect of the other sign. The initial-state part is from the Kohn–Sham core level in the ground state, and the screening part is the rest, which is negative where the electrons screen the hole better than at the reference. The final state is the one that an SCF with a closed shell reached, and there are no satellites, widths or intensities. Few atoms lie beside a dilute defect, so a shift doesn't show that its peak could be seen. A small v is a vacancy.", "lab_check": "This method missed its lab check, whose mark was a mean miss of 25%. On 36 shifts of a host's atom with one or two known bonds changed, r²SCAN's mean miss was 0.63 eV, or 56% of the measured shifts' mean size (59% in HSE06 and 52% in PBEsol). Of the 34 that were measured at 0.3 eV or more, it gave 33 the right sign and 1 almost no shift, but it gave the smaller shift of Si–H in silicon the wrong sign. All are lines of O, C, Si, Ge or As, so no metal's line was checked, and none was measured at a lone defect in a bulk crystal. They are of the same bond at a surface, at an interface or in a film, where its strain, screening and charge differ. Our shift was too large in 13 of the 14 where our defect was charged (mostly O–H), and too small in 15 of the 22 where it was neutral. On 6 shifts between two forms of a guest, mostly in heavily doped or implanted samples, r²SCAN's mean miss was 2.55 eV (89%), with every sign right. Most of that miss is from two shifts in SiO₂ between forms of opposite charge, which it made about 2.5 times too large.", "known_error": "In our tests in r²SCAN, a cell about twice as large moved 35 shifts at 16 charged defects by a mean 0.02 eV (1.5% of their mean size) and at most 0.08, and 12 shifts at 6 neutral ones by a mean 0.04 eV (6%) and at most 0.15, at a deep defect in silicon. A cutoff of 600 eV with harder PAW files for the light elements moved 20 shifts by a mean 0.01 eV (0.7%). Like atoms' core levels in the perfect cells differ by up to 0.04 eV, and mostly by under 0.01, so a shift of under 0.1 eV means little. Searching 61 defects again, with three times the random moves, found a lower state at 7 of their 183 stable charges (4%).", "notes": ["In our tests on a few gas molecules, the frozen core of this PAW file for Al put two Al 2p shifts a mean 0.15 eV (12%) off all-electron ΔSCF's in PySCF."], "lines": [{"line": "Al 2p", "atom": "Al1", "which": "the defect's own Al", "neighbours_in_r²SCAN": "5 O at 1.81 to 1.97 Å", "Bader_charge_in_r²SCAN_e": 2.51, "against": "the line of Al_Ga(0) in the same crystal", "shift_eV": {"r²SCAN": -0.2, "HSE06": -0.2, "PBEsol": -0.2}, "agreement_between_methods": "The three methods agree on the sign. They span 0.00 eV, or 0% of their mean size.", "parts_in_r²SCAN_eV": {"initial_state": -0.22, "screening": 0.02}, "alignment_and_images_included_in_r²SCAN_eV": -0.3, "reference_sites_in_r²SCAN": [{"neighbours": "5 O at 1.80 to 2.08 Å", "Bader_charge_e": 2.5}]}, {"line": "O 1s", "atom": "O4", "which": "the O whose bonds the defect changes most, or one of several such, which is on or near a site of its own, 1.8 Å from the nearest part of the defect", "neighbours_in_r²SCAN": "1 Al at 1.82 Å and 2 Ga at 1.93 to 1.94 Å", "Bader_charge_in_r²SCAN_e": -1.42, "against": "the line of O on the same kind of site in the perfect crystal", "shift_eV": {"r²SCAN": -0.34, "HSE06": -0.35, "PBEsol": -0.36}, "shift_from_the_mean_line_of_all_its_sites_eV": {"r²SCAN": -0.07, "HSE06": -0.08, "PBEsol": -0.09}, "agreement_between_methods": "The three methods agree on the sign. They span 0.02 eV, or 6% of their mean size.", "parts_in_r²SCAN_eV": {"initial_state": -0.61, "screening": 0.27}, "alignment_and_images_included_in_r²SCAN_eV": -0.31, "reference_sites_in_r²SCAN": [{"share": 0.25, "neighbours": "2 Ga at 1.88 to 2.15 Å and 2 Zn at 1.97 to 1.98 Å", "Bader_charge_e": -1.3, "shift_from_the_mean_eV": 0.07}, {"is_this_atom's": true, "share": 0.25, "neighbours": "2 Ga at 1.89 to 1.90 Å and 2 Zn at 1.99 to 2.34 Å", "Bader_charge_e": -1.3, "shift_from_the_mean_eV": 0.27}, {"share": 0.25, "neighbours": "1 Zn at 1.98 Å and 3 In at 2.15 to 2.17 Å", "Bader_charge_e": -1.28, "shift_from_the_mean_eV": -0.24}, {"share": 0.25, "neighbours": "1 Ga at 1.94 Å and 3 In at 2.21 to 2.23 Å", "Bader_charge_e": -1.3, "shift_from_the_mean_eV": -0.1}]}, {"line": "O 1s", "atom": "O7", "which": "of the O at and around the defect, the one with the largest initial-state shift, which is on or near a site of its own, 2.0 Å from the nearest part of the defect", "neighbours_in_r²SCAN": "3 In at 2.09 to 2.10 Å", "Bader_charge_in_r²SCAN_e": -1.22, "against": "the line of O on the same kind of site in the perfect crystal", "shift_eV": {"r²SCAN": -1.17, "HSE06": -1.17, "PBEsol": -1.11}, "shift_from_the_mean_line_of_all_its_sites_eV": {"r²SCAN": -1.4, "HSE06": -1.41, "PBEsol": -1.35}, "agreement_between_methods": "The three methods agree on the sign. They span 0.06 eV, or 5% of their mean size.", "parts_in_r²SCAN_eV": {"initial_state": -1.11, "screening": -0.06}, "alignment_and_images_included_in_r²SCAN_eV": -0.3, "reference_sites_in_r²SCAN": [{"share": 0.25, "neighbours": "2 Ga at 1.88 to 2.15 Å and 2 Zn at 1.97 to 1.98 Å", "Bader_charge_e": -1.3, "shift_from_the_mean_eV": 0.07}, {"share": 0.25, "neighbours": "2 Ga at 1.89 to 1.90 Å and 2 Zn at 1.99 to 2.34 Å", "Bader_charge_e": -1.3, "shift_from_the_mean_eV": 0.27}, {"is_this_atom's": true, "share": 0.25, "neighbours": "1 Zn at 1.98 Å and 3 In at 2.15 to 2.17 Å", "Bader_charge_e": -1.28, "shift_from_the_mean_eV": -0.24}, {"share": 0.25, "neighbours": "1 Ga at 1.94 Å and 3 In at 2.21 to 2.23 Å", "Bader_charge_e": -1.3, "shift_from_the_mean_eV": -0.1}]}], "structure_in_r²SCAN": {"shape": "One Al lies on a 5-fold site of Zn, with 5 O at 1.81 to 1.97 Å. A 5-fold site of Zn is empty, 3.15 Å from the Al.", "largest_force_eV_per_Å": 0.03, "triplet_above_the_closed_shell_at_this_structure_and_k_point_eV": 2.62, "nearest_and_most_shifted_atoms": {"columns": "atom, x, y and z (Å from the defect's middle), Bader charge (e), and initial-state shift (eV; Al 2p, Ga 2p, O 1s and Zn 2p) from its own site in the perfect crystal, or for one of the defect's own atoms from its reference", "rows": ["Al1 0.831 0.478 -1.249 +2.51 -0.22", "O2 2.419 -0.399 -1.205 -1.44 -0.39", "O3 0.865 2.293 -1.196 -1.44 -0.38", "O4 -0.741 -0.433 -1.225 -1.42 -0.61", "O5 0.810 0.469 -3.181 -1.39 -0.32", "O6 1.019 0.585 0.705 -1.35 -0.58", "O7 -0.761 -0.437 3.286 -1.22 -1.11", "O8 -2.595 0.466 0.774 -1.27 -1.10", "O9 -0.879 -2.485 0.771 -1.27 -1.11", "Ga10 -2.468 0.443 -1.179 +1.93 -0.49", "Ga11 -0.842 -2.364 -1.184 +1.93 -0.49", "Ga12 0.837 2.340 1.277 +1.91 -0.17", "Ga13 2.446 -0.452 1.279 +1.91 -0.17", "Zn14 -2.444 2.322 1.241 +1.33 -0.41", "Zn15 0.794 -3.286 1.247 +1.32 -0.41", "Ga16 4.095 0.471 -1.283 +1.93 -0.13", "Ga17 -2.477 -3.311 1.130 +1.92 -0.53", "O18 -2.494 -3.311 -1.051 -1.31 -0.53", "O19 -4.126 -0.497 -1.061 -1.31 -0.55"]}, "references": {"Al_Ga(0)": "One Al lies on a 5-fold site of Ga, with 5 O at 1.80 to 2.08 Å."}, "primitive_cell_Å": ["6.6346 0.0248 0.0275", "-1.6479 2.8543 0.0000", "1.6985 0.9806 8.6074"], "supercell_matrix": [[-2, -3, 1], [0, 3, -1], [-1, -3, -1]], "nearest_image_Å": 13.2}, "run_times": ["r²SCAN relaxation in VASP, with core levels and a triplet's single point, 2 runs (167 to 168 atoms): 2,119 to 3,347 s each on 16 vCPUs (AMD EPYC).", "r²SCAN relaxation of the perfect cell in VASP, with core levels (168 atoms): 1,183 s on 16 vCPUs (AMD EPYC).", "r²SCAN single point in VASP, and its Bader charges in critic2, 3 runs (167 to 168 atoms): 702 to 781 s each on 16 vCPUs (AMD EPYC).", "r²SCAN single points without a core hole and with each, in VASP, from a semilocal warm-up, 3 runs (167 to 168 atoms): 2,372 to 2,516 s each on 16 vCPUs (AMD EPYC).", "HSE06 single point without a core hole, in VASP, from a semilocal warm-up, 3 runs (167 to 168 atoms): 3,479 to 4,202 s each on 16 vCPUs (AMD EPYC).", "HSE06 single point with a core hole, in VASP, from a semilocal warm-up, 8 runs (167 to 168 atoms): 2,747 to 3,807 s each on 16 vCPUs (AMD EPYC, Intel Xeon).", "PBEsol single points without a core hole and with each, in VASP, from a semilocal warm-up, 3 runs (167 to 168 atoms): 954 to 3,202 s each on 16 vCPUs (AMD EPYC).", "PBEsol single point without a core hole, in VASP, from a semilocal warm-up (168 atoms): 293 s on 16 vCPUs (AMD EPYC)."]}